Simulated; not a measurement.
{"formula": "GdPt2InSi", "space_group": "P4/nmm", "property": "Mössbauer parameters", "of": {"nucleus": "155Gd"}, "method": {"name": "r²SCAN", "program": "dft", "known_error": "In our tests its isomer shifts missed 17 measured ones by 0.02 mm/s on average, of a range of 0.7."}, "notes": ["The parameters are for atoms at rest. Velocities are for the γ ray of 86.5 keV. The coupling is eQVzz, for the ground level's tabulated quadrupole moment Q of +1270 mb (Stone, IAEA, INDC(NDS)-0833, 2021).", "The isomer shift is against a source in SmPd₃, from the density at the nucleus by a straight line that is fitted to the measured shifts of 17 sites. Thirteen of those sites are in closely related silicides, and none is in an oxide. In our tests on three metals, Vzz was 0.4 to 1.6 times the measured one.", "Spin–orbit coupling is left out, which can move the gradients at and beside Gd, Pt and In. In our tests it moved some heavy elements' by next to nothing, and Bi's in Bi₂Se₃ by over half.", "The gradients are those of the magnetic state, whose order, uneven filling of the orbitals or slight distortion can give a site a gradient or an asymmetry that the structure's symmetry forbids.", "The remaining notes are on the crystal's structure and ground state.", "r²SCAN can choose the wrong magnetic order in a metal."], "structure": {"origin_choice": 2, "cell": {"a": 4.208, "c": 10.887}, "sites": [["Gd", "2c", 0.25, 0.25, 0.2338], ["Pt", "2a", 0.75, 0.25, 0], ["Pt", "2c", 0.25, 0.25, 0.6698], ["In", "2b", 0.75, 0.25, 0.5], ["Si", "2c", 0.25, 0.25, 0.8822]], "relaxed_in": "r²SCAN", "starting_structure": "a calculated one from the Open Quantum Materials Database"}, "values": {"sites": {"Gd": {"isomer_shift_mm_per_s": 0.55, "quadrupole_coupling_mm_per_s": 4.55, "Vzz_1e21_V_per_m2": 10.3, "asymmetry": 0.01, "Vzz_axis": "along c"}}}, "ground_state": {"method": "r²SCAN", "program": "dft", "energy_above_hull_meV_per_atom": 0, "magnetic_order": "antiferromagnetic"}, "notes_on_the_results": {"notes": ["No hyperfine field is given, since in our tests at Eu and Gd its contact part was 3 to 8 times the whole measured field."]}, "run_times": {"this_property": ["r²SCAN single point with electric field gradients, 2 runs (20 atoms, spin-polarised): 97 s (216 k-points) and 17 min (486 k-points) on 16 vCPUs (Intel Xeon)."]}}